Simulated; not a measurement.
{"formula": "SrTm2O4", "space_group": "Pnma", "property": "relaxed structure and formation energy", "method": {"name": "r²SCAN", "program": "our DFT code", "known_error": "On compounds of trivalent lanthanides with 4f in the core in our tests, it missed measured volumes by 1.5% and five formation enthalpies by 0.1 eV per atom on average. Its competing phases and elements may have used one too. Put on one zero, their energies agreed within 0.13 meV per atom in nine of ten, but about one magnetic run in fifty ended in another state."}, "notes": ["A learned potential took the relaxation's first steps, and DFT finished it. No distortion of lower symmetry was looked for, except any that an order of spins or orbitals brings, so the crystal may be unstable against one.", "The hull is built from a list of measured and predicted phases of these elements, in the same method. Most of those were relaxed by a learned potential and then loosely by DFT, which in a few left the potential's cell as it was.", "A label such as Tm1 counts that element's sites, in the structure's order.", "Our list of phases has no other structure of this formula, so none was compared.", "Tm is calculated as trivalent, with its 4f electrons held in the core, so their moment and levels are left out. Its PAW file is pslibrary's, regenerated with an added f projector that was set by agreement with VASP.", "Holding 4f in the core leaves false steps in formation energy from one lanthanide to the next. In our tests against measurement, and relative to La₂O₃, the sesquioxides in plain r²SCAN are bound too weakly by 0.4 eV for each Pr, 0.25 for Nd and 0.1 for Sm, and too strongly by up to 0.1 for Tb to Er and 0.2 for Tm. Gd's and Lu's, with 4f in the valence, are 0.15 and 0.2 too weak on that scale. The steps are smaller in alloys. The energy above the hull mostly cancels these steps. A frozen 4f shell overstates the lanthanides' contraction. In our r²SCAN tests against measured cells, insulators' volumes were typically 2% too large with Pr or Nd and 1 to 2% too small with Dy to Tm, against 0.5% too large with Y, La or Lu. Tm's empty 4f level may really lie below the conduction band, and narrow the gap.", "The gap in r²SCAN is usually too narrow, unless a real 4f level lies inside it."], "values": {"formation_energy_eV_per_atom": -3.738, "energy_above_hull_meV_per_atom": 0, "band_gap_eV": 4.38, "gap_is_direct": true, "least_direct_gap_eV": 4.38, "density_g_per_cm3": 8.31, "volume_Å3_per_atom": 13.98, "magnetic_order_without_4f_moments": "none", "dimensions_of_bonding": 3, "is_polar": false, "nearest_neighbours_Å": {"Tm–O": 2.18, "Sr–O": 2.58}, "neighbours": {"Sr": "8 O at 2.58 to 2.82 Å", "Tm1 and Tm2": "6 O at 2.18 to 2.30 Å [TmO₆ octahedron, angles 79 to 108°]", "O1 and O2": "3 Tm at 2.21 to 2.28 Å and 2 Sr at 2.59 to 2.71 Å", "O3": "3 Tm (1 at 2.26 and 2 at 2.30 Å) and 2 Sr at 2.58 Å", "O4": "3 Tm (2 at 2.18 and 1 at 2.21 Å) and 2 Sr at 2.74 and 2.82 Å"}, "shortest_distances_of_other_pairs_Å": {"Sr–Tm": 3.28, "Sr–Sr": 3.34, "Tm–Tm": 3.34}, "lowest_mixture_of_other_formulas": [{"formula": "Tm2O3", "space_group": "Ia-3", "share_of_atoms": 0.714, "formation_energy_eV_per_atom": -4.015, "structure_is_from": "the Materials Project"}, {"formula": "SrO", "space_group": "Fm-3m", "share_of_atoms": 0.286, "formation_energy_eV_per_atom": -2.976, "structure_is_from": "the Materials Project"}], "energy_above_that_mixture_meV_per_atom": -20}, "measured": ["Measured at an unlisted temperature: a = 10.008 Å, b = 3.377 Å and c = 11.817 Å (Han et al., Journal of Alloys and Compounds 309, 95, 2000; COD 1521113). The relaxed volume is 2.0% smaller. In the measured cell, the relaxed fractional coordinates put every atom within 0.06 Å of its measured place.", "Measured: volume 14.26 Å³/atom (diffraction)."], "structure": {"cell": {"a": 9.966, "b": 3.344, "c": 11.744}, "sites": [["Sr", "4c", 0.2467, 0.25, 0.1504], ["Tm", "4c", 0.0745, 0.25, 0.388], ["Tm", "4c", 0.0781, 0.25, 0.8907], ["O", "4c", 0.0747, 0.25, 0.5764], ["O", "4c", 0.2898, 0.25, 0.8296], ["O", "4c", 0.3773, 0.25, 0.5201], ["O", "4c", 0.4827, 0.25, 0.2834]], "relaxed_in": "r²SCAN", "before_relaxation": {"source": "a measured one from the Crystallography Open Database", "space_group": "Pnma", "cell": {"a": 10.008, "b": 3.377, "c": 11.817}, "sites": [["Sr", "4c", 0.2478, 0.25, 0.1509], ["Tm", "4c", 0.076, 0.25, 0.3881], ["Tm", "4c", 0.0776, 0.25, 0.8901], ["O", "4c", 0.0728, 0.25, 0.5772], ["O", "4c", 0.288, 0.25, 0.8293], ["O", "4c", 0.3755, 0.25, 0.5153], ["O", "4c", 0.4835, 0.25, 0.2861]]}}, "notes_on_the_results": {"notes": ["Through its 8 O, Sr shares faces with 2 Sr and 2 Tm, edges with 5 Tm, and corners with 2 Sr and 8 Tm. Through its 6 O, Tm1 shares faces with 2 Sr, edges with 4 Tm, and corners with 6 Sr and 4 Tm (Tm–O–Tm 118 to 130°). Through its 6 O, Tm2 shares edges with 5 Sr and 4 Tm, and corners with 2 Sr and 4 Tm (Tm–O–Tm 118 to 130°).", "The formation energy is relative to fcc Sr (ferromagnetic in r²SCAN, unlike the real metal; the moments lower that metal by about 8 meV per Sr atom), hcp Tm (taken without spin, though weak 5d moments would lower that metal by about 25 meV per atom in r²SCAN with 4f frozen) and O₂ molecules.", "The relaxed crystal is itself among the listed phases, one from the Materials Project, and the Materials Project or the COD lists a sample in its space group.", "No moments survive from a start with parallel spins.", "The band gap is direct, at Γ."]}, "run_times": {"relaxation_and_ground_state": ["The learned potential PET-OMat, first guess at the structure, which DFT may not use (28 atoms): 7 s on 4 vCPUs (AMD EPYC).", "Our DFT code, r²SCAN single point (28 atoms, 24 k-points, spin-polarised): 44 s on 4 vCPUs (AMD EPYC).", "Our DFT code, r²SCAN single point (28 atoms, 108 k-points): 11 s on 16 vCPUs (AMD EPYC).", "Our DFT code, r²SCAN relaxation (28 atoms, 24 k-points, 5 steps): 15 s on 16 vCPUs (AMD EPYC).", "Our DFT code, r²SCAN single point with band energies (28 atoms, 24 k-points, bands at 66 k-points): 23 s on 16 vCPUs (AMD EPYC).", "Our DFT code, r²SCAN single point with band energies (28 atoms, 24 k-points, bands at 4 k-points): 17 s on 4 vCPUs (AMD EPYC).", "Together these used 18 vCPU-minutes."]}}